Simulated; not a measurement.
{"material": "amorphous In₀.₈La₀.₂O₁.₅ on 4H-SiC", "family": "amorphous insulators on GaN and silicon carbide", "design": {"channel": "4H-SiC", "host": "In", "guest": "La", "share": 0.2, "nitrogen": 0}, "what": "one cell of amorphous In₀.₈La₀.₂O₁.₅", "formula": "In35La9O66", "method": "Quenched from the melt with the learned potential PET-MAD, which also gave the vibrations, and relaxed with its cell in r²SCAN (our DFT code). The gap with vibrations is from one snapshot, so its difference from the gap at rest is noisy. A gap is at Γ. It passes over one filled level for every 20 anions, and up to as many empty ones that are spread over fewer than ten atoms. The optical permittivity is from r²SCAN in VASP.", "check_against_measurements": {"summary": "Barriers for holes were compared with 18 photoemission values from three groups, mostly of simple oxides on GaN. A change of insulator within one group's values was 0.63 eV off, against 1.03 eV for predicting no change, but among the metal oxides alone it was hardly better than predicting no change. Barriers for electrons failed the same check (1.6 eV off, no better than no change), and oxynitrides, the interface's own dipole and the other properties are unchecked.", "properties": {"barrier for holes": {"bar": "missed, with an error in a change of 0.63 eV, where 0.5 was allowed and predicting no change gives 1.03", "least_change_taken_as_resolved": "0.65 eV"}}, "failed": {"barrier for electrons": "an error in a change of 1.63 eV, against a bar of 0.50 and 1.60 for predicting no change"}}, "known_limit": "Against 12 measured cases on GaN and SiC, ten of this method's conduction edges were within about 0.8 eV, as often high as low. MgO's was about 3 eV too low, and that of an oxide of Al and Ti 1.5 eV too high. So a change in the barrier for electrons between insulators was no better than predicting none.", "caveats": ["By our own rule, a cell is partly crystallised if its cations' strongest Bragg peak is over half a perfect crystal's. Glassy ones have 0.15 to 0.4 of it, and some lie between.", "The hybrid's gaps of these glasses can miss those of real films by about 2 eV either way. Silica's is 9.9 eV against a measured 8.9 (Afanas'ev and Stesmans, 2000), and MgO's barriers on GaN are 2.3 eV for holes and 0.1 for electrons, against a measured 1.2 and 2.8 (Supardan and colleagues, 2019)."], "quench_ps": 14.4, "partly_crystallised": false, "density_g_cm3": 6.359, "optical_permittivity_zz": 4.187, "gap_ev": {"r2scan": 1.863, "hse06": 2.815, "dielectric_dependent_pbe0": 3.438, "dielectric_dependent_pbe0_with_vibrations": 3.167}, "cations": {"In": {"anions_around": 5.229, "median_bond_angstrom": 2.147}, "La": {"anions_around": 6.444, "median_bond_angstrom": 2.442}}, "largest_force_left_ev_angstrom": 0.053, "structure_from_learned_potential": {"lattice_angstrom": [[11.82, 0.0, 0.0], [0.0, 11.82, 0.0], [0.0, 0.0, 11.82]], "sites_fractional": [["O", 0.7185, 0.6202, 0.6651], ["In", 0.3611, 0.1054, 0.2227], ["O", 0.3492, 0.42, 0.3646], ["O", 0.9053, 0.8384, 0.4342], ["O", 0.3873, 0.7285, 0.4305], ["La", 0.2701, 0.3733, 0.7691], ["In", 0.8646, 0.5333, 0.3339], ["In", 0.0403, 0.5212, 0.8892], ["In", 0.3131, 0.721, 0.2733], ["O", 0.5152, 0.5458, 0.5797], ["In", 0.7909, 0.0896, 0.2682], ["O", 0.3995, 0.996, 0.0858], ["O", 0.5978, 0.5947, 0.9039], ["O", 0.1854, 0.0956, 0.205], ["O", 0.3977, 0.7164, 0.712], ["O", 0.6105, 0.3685, 0.4318], ["In", 0.1938, 0.0648, 0.7983], ["O", 0.9935, 0.2046, 0.0954], ["La", 0.794, 0.6445, 0.8599], ["O", 0.1555, 0.715, 0.5756], ["In", 0.1928, 0.429, 0.4529], ["In", 0.601, 0.3378, 0.2601], ["In", 0.0688, 0.2385, 0.2547], ["O", 0.3529, 0.9371, 0.5897], ["O", 0.2869, 0.1893, 0.9059], ["O", 0.7215, 0.1357, 0.4256], ["O", 0.9202, 0.6223, 0.4982], ["In", 0.5481, 0.632, 0.7379], ["O", 0.7392, 0.4694, 0.2248], ["O", 0.8388, 0.8406, 0.7059], ["La", 0.5601, 0.8015, 0.0318], ["In", 0.3526, 0.4078, 0.1862], ["O", 0.2031, 0.8037, 0.1607], ["O", 0.7141, 0.9325, 0.3144], ["O", 0.7789, 0.2572, 0.9292], ["In", 0.4462, 0.3975, 0.5075], ["O", 0.5023, 0.0475, 0.7606], ["In", 0.2691, 0.8872, 0.0217], ["O", 0.9336, 0.754, 0.9387], ["O", 0.9435, 0.5688, 0.7514], ["In", 0.7759, 0.2684, 0.5143], ["O", 0.5496, 0.2142, 0.9426], ["O", 0.4367, 0.2363, 0.5746], ["O", 0.9547, 0.6725, 0.2508], ["In", 0.4373, 0.0809, 0.9292], ["In", 0.6202, 0.6146, 0.2395], ["In", 0.0934, 0.9794, 0.3063], ["In", 0.184, 0.8874, 0.5608], ["O", 0.8677, 0.0049, 0.8771], ["O", 0.3173, 0.9519, 0.8602], ["O", 0.1005, 0.6011, 0.0422], ["In", 0.9684, 0.0293, 0.0348], ["O", 0.9749, 0.9033, 0.1839], ["In", 0.0842, 0.1948, 0.5426], ["In", 0.83, 0.8141, 0.256], ["O", 0.091, 0.949, 0.7043], ["O", 0.3753, 0.7457, 0.9871], ["O", 0.7162, 0.3537, 0.6532], ["La", 0.8174, 0.9976, 0.5333], ["O", 0.0953, 0.9064, 0.9742], ["O", 0.6618, 0.8669, 0.5436], ["O", 0.3501, 0.4339, 0.9992], ["O", 0.4937, 0.7511, 0.2275], ["In", 0.6816, 0.5016, 0.5365], ["In", 0.1456, 0.2485, 0.9998], ["O", 0.1661, 0.8383, 0.3795], ["O", 0.7098, 0.6334, 0.3992], ["O", 0.6129, 0.9819, 0.9591], ["O", 0.0869, 0.3764, 0.5958], ["O", 0.4145, 0.0401, 0.3742], ["La", 0.5315, 0.8751, 0.4017], ["O", 0.7166, 0.73, 0.1411], ["In", 0.0373, 0.7647, 0.0856], ["In", 0.2829, 0.5985, 0.99], ["O", 0.8782, 0.5073, 0.9701], ["O", 0.0704, 0.3471, 0.8734], ["La", 0.5357, 0.4134, 0.9629], ["O", 0.8462, 0.4228, 0.4763], ["O", 0.9615, 0.1072, 0.3321], ["O", 0.1809, 0.3477, 0.1504], ["La", 0.5746, 0.2268, 0.7237], ["In", 0.7047, 0.9494, 0.7978], ["O", 0.4484, 0.2549, 0.1951], ["O", 0.0595, 0.1198, 0.8979], ["In", 0.322, 0.6489, 0.5712], ["O", 0.5935, 0.8095, 0.8069], ["In", 0.7899, 0.7409, 0.5528], ["O", 0.1369, 0.569, 0.3668], ["O", 0.7083, 0.2275, 0.1769], ["O", 0.5234, 0.4781, 0.1747], ["O", 0.9769, 0.4101, 0.2501], ["O", 0.9195, 0.1776, 0.5898], ["In", 0.9581, 0.4885, 0.6046], ["In", 0.9795, 0.8738, 0.8176], ["In", 0.4374, 0.8854, 0.7385], ["In", 0.3357, 0.1033, 0.5248], ["O", 0.8065, 0.0335, 0.1041], ["In", 0.6895, 0.1311, 0.0174], ["O", 0.2187, 0.1755, 0.6612], ["La", 0.902, 0.1971, 0.7965], ["O", 0.1594, 0.2662, 0.401], ["O", 0.2822, 0.5748, 0.1771], ["O", 0.1616, 0.0449, 0.4741], ["La", 0.8535, 0.3628, 0.0863], ["In", 0.1085, 0.5181, 0.1985], ["O", 0.2977, 0.4752, 0.5889], ["O", 0.4665, 0.3875, 0.7849], ["In", 0.0478, 0.7156, 0.4211], ["O", 0.7385, 0.0926, 0.6997], ["O", 0.2086, 0.5498, 0.8372]]}, "structure_after_r2scan": {"lattice_angstrom": [[11.78, 0.24, -0.073], [0.24, 11.88, -0.301], [-0.073, -0.301, 11.815]], "sites_fractional": [["O", 0.7093, 0.6221, 0.6684], ["In", 0.3628, 0.1112, 0.2202], ["O", 0.3496, 0.4161, 0.3678], ["O", 0.898, 0.8284, 0.4437], ["O", 0.3867, 0.7334, 0.4355], ["La", 0.2638, 0.3795, 0.7687], ["In", 0.8607, 0.5272, 0.3447], ["In", 0.0363, 0.5335, 0.8973], ["In", 0.3079, 0.7331, 0.2772], ["O", 0.5053, 0.5438, 0.5829], ["In", 0.7999, 0.0832, 0.2635], ["O", 0.4084, 0.9981, 0.0816], ["O", 0.5986, 0.5918, 0.9072], ["O", 0.1886, 0.0888, 0.1956], ["O", 0.3949, 0.7212, 0.71], ["O", 0.6081, 0.3653, 0.4314], ["In", 0.1998, 0.0682, 0.7881], ["O", 0.0002, 0.2138, 0.0886], ["La", 0.7899, 0.649, 0.8648], ["O", 0.16, 0.7178, 0.5789], ["In", 0.192, 0.4172, 0.4539], ["In", 0.6004, 0.3382, 0.2578], ["In", 0.0755, 0.2359, 0.2509], ["O", 0.3575, 0.944, 0.5866], ["O", 0.2925, 0.1917, 0.9002], ["O", 0.7237, 0.1326, 0.4183], ["O", 0.9177, 0.6173, 0.5106], ["In", 0.5416, 0.6302, 0.746], ["O", 0.7353, 0.4687, 0.2293], ["O", 0.8356, 0.8386, 0.7064], ["La", 0.5569, 0.8116, 0.0377], ["In", 0.35, 0.4125, 0.1895], ["O", 0.2071, 0.8297, 0.1601], ["O", 0.7197, 0.9316, 0.3133], ["O", 0.7819, 0.2614, 0.9314], ["In", 0.4451, 0.3891, 0.5116], ["O", 0.5189, 0.0381, 0.7619], ["In", 0.2735, 0.8975, 0.0168], ["O", 0.9588, 0.7434, 0.9157], ["O", 0.9257, 0.5461, 0.7601], ["In", 0.7693, 0.2671, 0.5115], ["O", 0.5539, 0.2173, 0.9375], ["O", 0.4368, 0.2306, 0.5731], ["O", 0.9499, 0.6553, 0.2671], ["In", 0.4451, 0.0833, 0.9296], ["In", 0.617, 0.6158, 0.2394], ["In", 0.1044, 0.968, 0.2921], ["In", 0.1935, 0.884, 0.5534], ["O", 0.8729, 0.0087, 0.8683], ["O", 0.3242, 0.9561, 0.8575], ["O", 0.0987, 0.6083, 0.0552], ["In", 0.9759, 0.0459, 0.0197], ["O", 0.9701, 0.8875, 0.1918], ["In", 0.0785, 0.1876, 0.5296], ["In", 0.833, 0.8013, 0.2607], ["O", 0.0963, 0.948, 0.6983], ["O", 0.3744, 0.7458, 0.9927], ["O", 0.7045, 0.3506, 0.6535], ["La", 0.811, 0.9942, 0.5287], ["O", 0.0968, 0.915, 0.9703], ["O", 0.6551, 0.8719, 0.5508], ["O", 0.3461, 0.4367, 0.0031], ["O", 0.4907, 0.7556, 0.2313], ["In", 0.6736, 0.5023, 0.5375], ["In", 0.1501, 0.2582, 0.9951], ["O", 0.1603, 0.8217, 0.375], ["O", 0.7013, 0.6322, 0.4073], ["O", 0.6185, 0.9866, 0.9646], ["O", 0.0843, 0.3676, 0.5886], ["O", 0.4105, 0.0385, 0.3682], ["La", 0.5274, 0.8759, 0.4042], ["O", 0.7118, 0.7257, 0.1419], ["In", 0.0454, 0.7781, 0.0722], ["In", 0.28, 0.6029, 0.0011], ["O", 0.8769, 0.5191, 0.9834], ["O", 0.0756, 0.3591, 0.8754], ["La", 0.5329, 0.4172, 0.9647], ["O", 0.838, 0.4187, 0.4798], ["O", 0.9719, 0.1076, 0.3234], ["O", 0.1822, 0.3509, 0.1539], ["La", 0.5718, 0.2249, 0.7227], ["In", 0.6997, 0.9515, 0.7947], ["O", 0.449, 0.2547, 0.1932], ["O", 0.0643, 0.1292, 0.8867], ["In", 0.3265, 0.6414, 0.5658], ["O", 0.5966, 0.8061, 0.8157], ["In", 0.7814, 0.7377, 0.5586], ["O", 0.1329, 0.5586, 0.3799], ["O", 0.7159, 0.2278, 0.178], ["O", 0.5191, 0.4783, 0.1771], ["O", 0.9789, 0.4056, 0.2571], ["O", 0.9163, 0.176, 0.5842], ["In", 0.9536, 0.4808, 0.6063], ["In", 0.9851, 0.873, 0.8047], ["In", 0.4429, 0.885, 0.7317], ["In", 0.3285, 0.1055, 0.5168], ["O", 0.8213, 0.0365, 0.0959], ["In", 0.6977, 0.1365, 0.0158], ["O", 0.2149, 0.1747, 0.6534], ["La", 0.8992, 0.1981, 0.7892], ["O", 0.1745, 0.2502, 0.3992], ["O", 0.2759, 0.5825, 0.1878], ["O", 0.1615, 0.0338, 0.4648], ["La", 0.8552, 0.3713, 0.088], ["In", 0.0988, 0.5255, 0.2083], ["O", 0.2934, 0.4719, 0.5925], ["O", 0.4623, 0.3911, 0.7854], ["In", 0.0433, 0.7085, 0.4345], ["O", 0.7393, 0.0932, 0.6995], ["O", 0.2035, 0.5588, 0.8446]]}, "run_times": ["r²SCAN and HSE06 on the channel's crystal in our DFT code (8 atoms): 8 s on 16 vCPUs (Intel Xeon).", "melt, quench and vibrations of the glass with PET-MAD, 6 runs (110 atoms): 834 to 1,153 s each on 4 vCPUs (Intel Xeon).", "r²SCAN relaxation of the glass in our DFT code, 6 runs (110 atoms): 163 to 472 s each on 16 vCPUs (AMD EPYC, Intel Xeon).", "levels of the glass in our DFT code, once with HSE06 and twice with dielectric-dependent PBE0, 6 runs (110 atoms): 335 to 518 s each on 16 vCPUs (AMD EPYC).", "melt and quench of the insulator on the channel with PET-MAD, 10 runs (280 atoms): 1,301 to 2,198 s each on 16 vCPUs (AMD EPYC).", "r²SCAN relaxation of the stack in our DFT code, 10 runs (376 atoms): 198 to 679 s each on 16 vCPUs (AMD EPYC, Intel Xeon)."]}